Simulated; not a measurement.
{"formula": "C11H14N2OS", "space_group": "P-1", "property": "electric field gradients and quadrupole couplings", "method": {"name": "r²SCAN+rVV10", "program": "dft", "known_error": "In our tests on 74 crystals, 83 quadrupole couplings of various elements lay typically 10% from the measured ones, and within 25% four times in five, though small ones can be far off."}, "notes": ["The gradients are for atoms at rest. Vzz is the tensor's principal value of largest size. A coupling is the size of eQVzz/h, for the isotope's tabulated quadrupole moment Q (Stone, IAEA, INDC(NDS)-0833, 2021). A site's number counts its element's sites in the structure's order.", "Our tests had no ²H, and no ¹⁴N in a molecule. Where water or a CH₃, NH₃ or NH₄ group turns, a measured coupling is an average, and can be far smaller.", "The remaining notes are on the crystal's structure and ground state.", "In a crystal of molecules, the gap in r²SCAN+rVV10 was typically 35 to 45% narrower than by G₀W₀ in our tests."], "caution": "Some of these results are doubtful; see the notes after them.", "structure": {"cell": {"a": 4.785, "b": 10.758, "c": 10.97, "alpha": 106.51, "beta": 100.29, "gamma": 93.13}, "sites": [["C", "2i", 0.0068, 0.0057, 0.2483], ["C", "2i", 0.0527, 0.7412, 0.6171], ["C", "2i", 0.1001, 0.2338, 0.2835], ["C", "2i", 0.1461, 0.9704, 0.6527], ["C", "2i", 0.1352, 0.1069, 0.2139], ["C", "2i", 0.1496, 0.3926, 0.1652], ["C", "2i", 0.1794, 0.8432, 0.5839], ["C", "2i", 0.3059, 0.0807, 0.1096], ["C", "2i", 0.3484, 0.8174, 0.4784], ["C", "2i", 0.3143, 0.32, 0.7835], ["C", "2i", 0.4388, 0.4352, 0.7522], ["H", "2i", 0.0301, 0.9059, 0.1955], ["H", "2i", 0.0677, 0.6407, 0.5645], ["H", "2i", 0.1372, 0.2693, 0.7049], ["H", "2i", 0.2407, 0.0511, 0.6273], ["H", "2i", 0.2073, 0.1148, 0.0289], ["H", "2i", 0.2331, 0.5412, 0.0906], ["H", "2i", 0.2364, 0.352, 0.8742], ["H", "2i", 0.2882, 0.8754, 0.4125], ["H", "2i", 0.3158, 0.7143, 0.4229], ["H", "2i", 0.3212, 0.9766, 0.0719], ["H", "2i", 0.4231, 0.393, 0.3248], ["H", "2i", 0.4746, 0.2539, 0.7968], ["H", "2i", 0.4228, 0.1568, 0.4811], ["H", "2i", 0.5215, 0.1321, 0.1452], ["O", "2i", 0.3265, 0.4708, 0.6602], ["N", "2i", 0.2412, 0.3432, 0.2611], ["N", "2i", 0.3088, 0.5036, 0.1649], ["S", "2i", 0.1436, 0.6698, 0.9519]], "relaxed_in": "r²SCAN+rVV10", "starting_structure": "a measured one from the Crystallography Open Database"}, "values": {"sites": {"C1": {"Vzz_1e21_V_per_m2": 2.63, "asymmetry": 0.24}, "C2": {"Vzz_1e21_V_per_m2": 2.65, "asymmetry": 0.15}, "C3": {"Vzz_1e21_V_per_m2": -2.82, "asymmetry": 0.57}, "C4": {"Vzz_1e21_V_per_m2": 2.68, "asymmetry": 0.21}, "C5": {"Vzz_1e21_V_per_m2": 2.9, "asymmetry": 0.19}, "C6": {"Vzz_1e21_V_per_m2": 2.49, "asymmetry": 0.81}, "C7": {"Vzz_1e21_V_per_m2": 2.76, "asymmetry": 0.33}, "C8": {"Vzz_1e21_V_per_m2": 0.97, "asymmetry": 0.24}, "C9": {"Vzz_1e21_V_per_m2": 0.68, "asymmetry": 0.13}, "C10": {"Vzz_1e21_V_per_m2": 0.95, "asymmetry": 0.47}, "C11": {"Vzz_1e21_V_per_m2": 3.78, "asymmetry": 0.71}, "H1": {"Vzz_1e21_V_per_m2": 2.83, "asymmetry": 0.07, "isotope": "2H", "quadrupole_coupling_size_MHz": 0.196, "highest_NQR_line_MHz": 0.15}, "H2": {"Vzz_1e21_V_per_m2": 2.84, "asymmetry": 0.08, "isotope": "2H", "quadrupole_coupling_size_MHz": 0.196, "highest_NQR_line_MHz": 0.151}, "H3": {"Vzz_1e21_V_per_m2": 2.84, "asymmetry": 0.03, "isotope": "2H", "quadrupole_coupling_size_MHz": 0.196, "highest_NQR_line_MHz": 0.149}, "H4": {"Vzz_1e21_V_per_m2": 2.89, "asymmetry": 0.07, "isotope": "2H", "quadrupole_coupling_size_MHz": 0.2, "highest_NQR_line_MHz": 0.153}, "H5": {"Vzz_1e21_V_per_m2": 2.77, "asymmetry": 0.02, "isotope": "2H", "quadrupole_coupling_size_MHz": 0.192, "highest_NQR_line_MHz": 0.145}, "H6": {"Vzz_1e21_V_per_m2": 2.87, "asymmetry": 0.21, "isotope": "2H", "quadrupole_coupling_size_MHz": 0.199, "highest_NQR_line_MHz": 0.16}, "H7": {"Vzz_1e21_V_per_m2": 2.7, "asymmetry": 0.02, "isotope": "2H", "quadrupole_coupling_size_MHz": 0.186, "highest_NQR_line_MHz": 0.141}, "H8": {"Vzz_1e21_V_per_m2": 2.76, "asymmetry": 0.02, "isotope": "2H", "quadrupole_coupling_size_MHz": 0.19, "highest_NQR_line_MHz": 0.144}, "H9": {"Vzz_1e21_V_per_m2": 2.82, "asymmetry": 0.04, "isotope": "2H", "quadrupole_coupling_size_MHz": 0.195, "highest_NQR_line_MHz": 0.148}, "H10": {"Vzz_1e21_V_per_m2": 2.79, "asymmetry": 0.05, "isotope": "2H", "quadrupole_coupling_size_MHz": 0.193, "highest_NQR_line_MHz": 0.147}, "H11": {"Vzz_1e21_V_per_m2": 2.96, "asymmetry": 0.2, "isotope": "2H", "quadrupole_coupling_size_MHz": 0.204, "highest_NQR_line_MHz": 0.163}, "H12": {"Vzz_1e21_V_per_m2": 2.77, "asymmetry": 0.04, "isotope": "2H", "quadrupole_coupling_size_MHz": 0.192, "highest_NQR_line_MHz": 0.146}, "H13": {"Vzz_1e21_V_per_m2": 2.75, "asymmetry": 0.03, "isotope": "2H", "quadrupole_coupling_size_MHz": 0.19, "highest_NQR_line_MHz": 0.144}, "H14": {"Vzz_1e21_V_per_m2": 2.75, "asymmetry": 0.04, "isotope": "2H", "quadrupole_coupling_size_MHz": 0.19, "highest_NQR_line_MHz": 0.145}, "O": {"Vzz_1e21_V_per_m2": -15.3, "asymmetry": 0.09, "isotope": "17O", "quadrupole_coupling_size_MHz": 9.49, "highest_NQR_line_MHz": 2.84}, "N1": {"Vzz_1e21_V_per_m2": -6.86, "asymmetry": 0.47, "Vzz_axis": "at 88° to the line to its nearest atom, an H", "isotope": "14N", "quadrupole_coupling_size_MHz": 3.39, "highest_NQR_line_MHz": 2.94}, "N2": {"Vzz_1e21_V_per_m2": -6.58, "asymmetry": 0.48, "Vzz_axis": "at 89° to the line to its nearest atom, an H", "isotope": "14N", "quadrupole_coupling_size_MHz": 3.25, "highest_NQR_line_MHz": 2.83}, "S": {"Vzz_1e21_V_per_m2": 20.5, "asymmetry": 0.66, "isotope": "33S", "quadrupole_coupling_size_MHz": 34.3, "highest_NQR_line_MHz": 18.4}}}, "ground_state": {"method": "r²SCAN+rVV10", "program": "dft", "energy_above_hull_meV_per_atom": 131, "magnetic_order": "none"}, "notes_on_the_results": {"notes": ["By Löwdin's projections, N1's p orbital along the axis of Vzz holds 1.56 electrons, and the two across it 1.24 each on average; N2's p orbital along the axis of Vzz holds 1.57 electrons, and the two across it 1.24 each on average. These counts move charge from anions to cations, so they compare only between sites with like neighbours, and to about 0.03 electron. In our tests such counts followed large changes of a gradient, but not always those of about 10%.", "Where the asymmetry is near 1, Vzz's sign and axis say little.", "The remaining notes are on the crystal's structure and ground state.", "Its volume ends 8% smaller than in the measured structure from which it began. The calculation leaves out thermal and zero-point expansion."]}, "run_times": {"this_property": ["r²SCAN+rVV10 single point with electric field gradients (58 atoms, 72 k-points): 27 s on 16 vCPUs (Intel Xeon).", "r²SCAN+rVV10 single point (58 atoms, 72 k-points): 63 s on 16 vCPUs (Intel Xeon).", "Together these used 24 vCPU-minutes."]}}